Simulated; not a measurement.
{"formula": "Cu2ScGaO4", "space_group": "P-3m1", "property": "point defect", "of": {"defect": "Co on Sc's site"}, "method": {"name": "r²SCAN supercell at one k-point, searched from several starting structures in PBEsol, corrected for its size, and set against HSE06's band edges", "program": "VASP 6.6.1, with our DFT code for the band edges and the permittivity, and pydefect 0.10.1 for the correction", "known_error": "Twenty-nine levels of Ti to Cu, nearly all in tetrahedral semiconductors, were 0.2 eV from measured ones on average, but both in gaps of over 3.5 eV were 0.8 too high; formation energies were 0.5 eV off for Schottky and Frenkel pairs, nearly all in halides, and a like calculation of neutral oxygen vacancies was 0.8 eV off."}, "notes": ["Charges from +2 to −2 were calculated, in a supercell of 96 atoms whose images lie 10.7 Å apart. There, at one mean-value k-point, away from Γ, VASP relaxed 24 defect structures with PBEsol, and then, with r²SCAN, the best at each charge that the defect held. A relaxation stops, often at its first step in the second functional, once it is predicted to gain under 4 meV more in the first or 8 meV in the second, and that gain is counted. One that runs out of steps may have up to 50 meV left. The size correction (after Kumagai and Oba) uses a static permittivity of 7.4 to 13.1 by axis.", "An electron that might trap itself beside it wasn't sought. Only the nearest neighbours are listed, so longer bonds may be left out. HSE06 often makes so wide a gap too narrow, by a few tenths of an eV or, in the widest, by over 2 eV, so levels may lie further from one edge or both than is given, and one just inside the true gap may be missed. The edges' error also passes into the formation energies of charged states, and of those with a shallow or localised carrier.", "The remaining notes are on the crystal's structure and ground state.", "r²SCAN binds monovalent Cu in oxides too weakly against divalent Cu and the metal, by about 0.1 eV for each Cu atom in our test against measurement. So it makes Cu₂O unstable against CuO and Cu, though the real one is stable.", "r²SCAN puts Cu's and Ag's filled d levels too high, so such a compound's gap is typically 0.8 to 1.5 eV too narrow, and can close."], "caution": "Some of these results are doubtful; see the notes after them.", "values": {"host_band_gap_eV": 2.52, "stable_charges": [0, -1], "transition_levels": [{"charges": "0/-1", "above_valence_band_eV": 1.65, "below_conduction_band_eV": 0.87}], "formation_energy_with_fermi_level_at_valence_band_top_eV": {"0": -0.02, "-1": 1.63}, "formation_energy_with_fermi_level_in_mid_gap_eV": -0.02, "growth_for_these_energies": {"favours_the_defect": "most", "chemical_potentials_from_elements_at_0_K_eV": {"Co": -1.35, "Sc": -7.33}, "in_equilibrium_with": ["the phases into which the crystal would decompose, in its place", "elemental Cu", "solid CuO from the Materials Project", "solid Sc₂O₃ from the Materials Project", "solid CuCoO₂ from the Materials Project"]}, "unpaired_electrons": {"0": 0, "-1": 3}}, "structure": {"cell": {"a": 3.092, "c": 11.411}, "sites": [["Cu", "2d", "1/3", "2/3", 0.2538], ["Sc", "1a", 0, 0, 0], ["Ga", "1b", 0, 0, 0.5], ["O", "2d", "1/3", "2/3", 0.0937], ["O", "2d", "1/3", "2/3", 0.4154]], "relaxed_in": "r²SCAN", "starting_structure": "a calculated one from the Open Quantum Materials Database"}, "ground_state": {"method": "r²SCAN", "program": "our DFT code", "energy_above_hull_meV_per_atom": 38, "magnetic_order": "none"}, "notes_on_the_results": {"notes": ["Aligned by the mean electrostatic potential, HSE06's valence-band top lies 0.76 eV below r²SCAN's, and its conduction-band bottom 0.35 eV above r²SCAN's, whose gap is 1.41 eV with the supercell's settings. Unless it is said below, a deep level stays put while those edges move, so its depth changes by that edge's shift.", "At a charge of 0, it has 6 O at 1.95 Å, where Sc had 6 O at 2.08 Å. At a charge of −1, with three unpaired electrons and 89% of the atoms' spin on one Co, it has 6 O at 2.09 Å, where Sc had 6 O at 2.08 Å.", "These energies put the crystal 38 meV per atom above its competing phases of other formulas, so it is taken as level with them, which narrows the chemical potentials' range or fixes them.", "At a charge of −2 at least one starting structure didn't settle, or rearranged the whole cell, and is left out. Where Co has a partly filled d or f shell, its levels are less sure, since r²SCAN misplaces such a shell.", "O₂ is taken as no richer than at 1000 K and 1 bar, and all else is at 0 K. With the Fermi level less than 0.89 eV below the conduction-band bottom its energy is below zero, so it would form until it had pushed the Fermi level back. When neutral it costs about nothing, so it mixes freely with the host."]}, "run_times": {"this_property": ["Our DFT code, r²SCAN single point (8 atoms, 144 k-points): 5 s on 4 vCPUs (AMD EPYC).", "Our DFT code, HSE06 single point with band energies (8 atoms, 225 k-points, bands at 3 k-points): 69 s on 16 vCPUs (AMD EPYC).", "Our DFT code, r²SCAN single point with band energies (8 atoms, 225 k-points, bands at 4 k-points): 9 s on 4 vCPUs (AMD EPYC).", "Our DFT code, r²SCAN DFPT Γ-point phonons, permittivity and Born charges with their ground state (8 atoms, 225 k-points, further k-points of its own for the field's response): 17 s on 16 vCPUs (AMD EPYC).", "pydefect, finite-size charge corrections, 26 runs: 2 to 7 s each on 4 vCPUs, summing to 71 s.", "Its runs, timed or not, include those on the perfect crystal, and any on an element, but not those behind its hull of competing phases."]}}